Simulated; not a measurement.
{"formula": "Na2ZrF6", "space_group": "P2_1/c", "property": "band gap", "method": {"name": "HSE06, without phonons or spin–orbit coupling, but for the values that name the coupling", "program": "dft"}, "notes": ["Coordinates of k are in the reciprocal axes of the conventional cell."], "values": {"band_gap_eV": 8.79, "gap_type": "direct", "valence_top_at": "Γ", "conduction_bottom_at": "Γ", "least_direct_gap_eV": 8.79, "band_gap_with_spin_orbit_eV": 8.79}, "structure": {"cell": {"a": 5.542, "b": 5.359, "c": 15.991, "beta": 94.87}, "sites": [["Na", "4e", 0.1733, -0.0075, 0.0922], ["Na", "4e", 0.2536, 0.5292, 0.2518], ["Zr", "4e", 0.3238, 0.0462, 0.4013], ["F", "4e", 0.0656, 0.2142, 0.3186], ["F", "4e", 0.1091, 0.7417, 0.8631], ["F", "4e", 0.1498, 0.2318, 0.9776], ["F", "4e", 0.3712, 0.6775, 0.0128], ["F", "4e", 0.4308, 0.1876, 0.6468], ["F", "4e", 0.4817, 0.7162, 0.6681]], "relaxed_in": "r²SCAN", "starting_structure": "a measured one from the Crystallography Open Database"}, "ground_state": {"method": "r²SCAN", "program": "dft", "energy_above_hull_meV_per_atom": 1, "band_gap_eV": 7.23, "magnetic_order": "none"}, "notes_on_the_results": {"notes": ["The valence bands are as high at the zone-boundary point k = (0, 0, 0.5), to within 0.01 eV.", "Spin–orbit coupling doesn't change the gap in r²SCAN on this structure, and so is taken not to change HSE06's."], "on_the_method": {"known_error": "In our tests on 19 halides to which it gave over 6 eV, HSE06 was 2 eV narrower than the measured gap on average."}}, "run_times": {"this_property": ["HSE06 single point with band energies (36 atoms, 12 k-points, bands at 7 k-points): 26 s on 16 vCPUs (AMD EPYC).", "r²SCAN+SOC single point with band energies (36 atoms, 18 k-points, with a search for the band edges over many further k-points): 31 s on 16 vCPUs (AMD EPYC).", "Together these used 15 vCPU-minutes.", "Of these, the runs added for a study of the band edges with spin–orbit coupling (methods run: r²SCAN+SOC) used 8.3 vCPU-minutes.", "A calculation may also rest on runs that weren't added for it."]}}